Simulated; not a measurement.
{"formula": "Fe4Ni15Cu", "space_group": "P4/mmm", "property": "plasma frequency and Fermi velocity", "method": {"name": "r²SCAN", "program": "The DFT code and BoltzTraP2 26.3.1", "known_error": "In our tests on 28 metals, its plasma frequencies missed the measured ones by 13% in the median and were mostly too high, most of all in the magnets Fe and FeSn, at 1.7 and 2.6 times the measured."}, "notes": ["BoltzTraP2 interpolated the bands from 11448 irreducible k-points. The sums over the Fermi surface are at 300 K, without spin–orbit coupling. The plasma frequency is Drude's, unscreened. All electrons are taken to have one mean free path λ, which isn't calculated. Correlations that make electrons heavier are left out.", "These are the figures of the magnetic order that is given, and can change much with that order.", "The remaining notes are on the crystal's structure and ground state.", "r²SCAN puts the magnetic metals Cr, Fe and Co too low in energy beside many of their compounds, so one that has been made can seem unstable, most of all where that element is among its competing phases.", "r²SCAN can give a metal moments that are too large, or that the real one lacks, and can choose the wrong order."], "structure": {"cell": {"a": 3.511, "c": 17.534}, "sites": [["Fe", "2g", 0, 0, 0.1979], ["Fe", "2g", 0, 0, 0.3996], ["Ni", "1c", 0.5, 0.5, 0], ["Ni", "2e", 0, 0.5, 0.5], ["Ni", "2h", 0.5, 0.5, 0.2002], ["Ni", "2h", 0.5, 0.5, 0.3999], ["Ni", "4i", 0, 0.5, 0.1006], ["Ni", "4i", 0, 0.5, 0.2997], ["Cu", "1a", 0, 0, 0]], "relaxed_in": "r²SCAN", "starting_structure": "a calculated one from the Alexandria database"}, "values": {"plasma_frequency_eV": 6.1, "rms_fermi_velocity_1e5_m_per_s": 5.06, "resistivity_times_mean_free_path_1e-16_ohm_m2": 9.09, "lowest_plasma_frequency_eV": 5.94, "highest_plasma_frequency_eV": 6.18, "resistivity_times_mean_free_path_along_best_axis_1e-16_ohm_m2": 8.24, "resistivity_times_mean_free_path_along_worst_axis_1e-16_ohm_m2": 11.5, "spin_polarisation_of_current_percent": 74}, "ground_state": {"method": "r²SCAN", "program": "dft", "energy_above_hull_meV_per_atom": 8, "magnetic_order": "ferromagnetic"}, "notes_on_the_results": {"notes": ["The plasma frequency is 6.18 eV in the ab plane and 5.94 along c, with a root mean square of 6.10.", "The resistivity times λ is 8.24 × 10⁻¹⁶ Ω m² in the ab plane and 11.5 along c, with a harmonic mean of 9.09.", "The mean plasma frequency is 5.70 eV for the majority spin and 2.19 eV for the minority spin, which add in squares. In these sums the two spins have 0.14 and 0.46 states per eV and atom, with root-mean-square velocities of 9.79 and 2.07 × 10⁵ m/s. With one relaxation time, the current's spin polarisation is 74%, in favour of the majority spin."]}, "run_times": {"this_property": ["r²SCAN single point with band energies, 113 runs (20 atoms, 968 k-points, spin-polarised): from 76 s (bands at 158 k-points) to 3.4 min (bands at 160 k-points) on 16 vCPUs, summing to 4.0 h.", "BoltzTraP2, band interpolation and Boltzmann transport, 5 runs (20 atoms): from 36 s (36 bands, 56 irreducible k-points) to 52 s (40 bands, 1,600 irreducible k-points) on 4 vCPUs (AMD EPYC), summing to 3.5 min.", "BoltzTraP2, band interpolation and Boltzmann transport, 2 runs (20 atoms, 40 bands): 3.5 min (4,300 irreducible k-points) and 13 min (11,448 irreducible k-points) on 32 vCPUs.", "Together these used 73 vCPU-hours."]}}